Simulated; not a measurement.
{"formula": "CdZn3S4", "space_group": "P-43m", "property": "dielectric response", "method": {"name": "r²SCAN perturbation theory, at 0 K", "program": "dft", "known_error": "In our tests against measurements, in r²SCAN, electronic permittivities of main-group and closed-shell compounds were typically 4% too high (65 crystals), and static ones under 20 were 4% off (85, mostly measured at room temperature)."}, "notes": ["The indices and the reflectance, at normal incidence, hold well below the gap and above the vibrations, and the polarisability is by Clausius and Mossotti's relation.", "Tensors have x along a and y in the plane of a and b, and a Born tensor is that of the atom at its site's listed position, with a row for each direction of the field.", "The listed frequencies are harmonic, at Γ and transverse, with each degenerate set given once. Stability away from Γ wasn't calculated.", "The static permittivity is for a cell that keeps its shape, so it leaves out any part from a piezoelectric strain.", "The remaining notes are on the crystal's structure and ground state.", "The gap in r²SCAN is typically 20 to 30% too narrow, by our tests."], "caution": "Some of these results are doubtful; see the notes after them.", "values": {"static_permittivity": 8.79, "electronic_permittivity": 5.46, "ionic_permittivity": 3.33, "refractive_index": 2.34, "principal_refractive_indices": [2.337, 2.337, 2.337], "birefringence": 0.0, "reflectance_below_the_gap": 0.161, "electronic_polarisability_Å3_per_formula_unit": 23.9, "static_permittivity_tensor": [[8.79, 0, 0], [0, 8.79, 0], [0, 0, 8.79]], "electronic_permittivity_tensor": [[5.46, 0, 0], [0, 5.46, 0], [0, 0, 5.46]], "born_charges_e": [{"site": "Cd", "mean": 2.11}, {"site": "Zn", "mean": 2.03, "tensor": [[2.2, 0, 0], [0, 1.94, 0], [0, 0, 1.94]]}, {"site": "S", "mean": -2.05, "tensor": [[-2.05, 0.05, 0.05], [0.05, -2.05, 0.05], [0.05, 0.05, -2.05]]}], "infrared_active_frequencies_cm-1": [71, 196, 259, 304], "permittivity_that_each_adds": [0.03, 0.01, 3.27, 0.01], "other_optical_frequencies_cm-1": [91, 288, 311, 324], "highest_polar_longitudinal_frequency_cm-1": 329}, "structure": {"cell": {"a": 5.511}, "sites": [["Cd", "1a", 0, 0, 0], ["Zn", "3c", 0, 0.5, 0.5], ["S", "4e", 0.2625, 0.2625, 0.2625]], "relaxed_in": "r²SCAN", "starting_structure": "a calculated one from the Materials Project"}, "ground_state": {"method": "r²SCAN", "program": "dft", "energy_above_hull_meV_per_atom": 18, "magnetic_order": "none"}, "notes_on_the_results": {"notes": ["The k-mesh may be coarse for the vibrations. It wasn't refined further, since a small error in their forces would change the static permittivity by under 4%.", "Of the 3.33 that the ions add to the mean permittivity, 3.27 comes from the vibration at 259 cm⁻¹ (kinetic energy 69% S and 26% Zn). The polar vibrations' mean frequency, weighted by what each adds and taken over inverse squares, is 259 cm⁻¹. That leaves out those under 259 cm⁻¹, which together add only 0.05.", "The lowest optical vibration's kinetic energy is 49% Cd, 35% Zn and 15% S, and the highest one's 100% S."]}, "run_times": {"this_property": ["r²SCAN DFPT Γ-point phonons, permittivity and Born charges with their ground state (8 atoms, 5×5×5 k-mesh, 5×5×5 k-mesh for the density and further k-points of its own for the field's response): 16 s on 16 vCPUs (AMD EPYC)."]}}